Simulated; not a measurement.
{"formula": "Zr4Ru2Rh", "space_group": "R-3m", "property": "plasma frequency and Fermi velocity", "method": {"name": "r²SCAN", "program": "The DFT code and BoltzTraP2 26.3.1", "known_error": "In our tests on 28 metals, its plasma frequencies missed the measured ones by 13% in the median and were mostly too high, most of all in the magnets Fe and FeSn, at 1.7 and 2.6 times the measured."}, "notes": ["BoltzTraP2 interpolated the bands from 8570 irreducible k-points. The sums over the Fermi surface are at 300 K, without spin–orbit coupling. The plasma frequency is Drude's, unscreened. All electrons are taken to have one mean free path λ, which isn't calculated. Correlations that make electrons heavier are left out."], "structure": {"cell": {"a": 4.57, "c": 22.389}, "sites": [["Zr", "6c", 0, 0, 0.1284], ["Zr", "6c", 0, 0, 0.3787], ["Ru", "6c", 0, 0, 0.2517], ["Rh", "3a", 0, 0, 0]], "relaxed_in": "r²SCAN", "starting_structure": "a calculated one from the Alexandria database"}, "values": {"plasma_frequency_eV": 4.29, "rms_fermi_velocity_1e5_m_per_s": 5.32, "resistivity_times_mean_free_path_1e-16_ohm_m2": 15.6, "lowest_plasma_frequency_eV": 4.27, "highest_plasma_frequency_eV": 4.3, "resistivity_times_mean_free_path_along_best_axis_1e-16_ohm_m2": 15.6, "resistivity_times_mean_free_path_along_worst_axis_1e-16_ohm_m2": 15.7}, "ground_state": {"method": "r²SCAN", "program": "dft", "energy_above_hull_meV_per_atom": 79, "magnetic_order": "none"}, "notes_on_the_results": {"notes": ["The plasma frequency is 4.30 eV in the ab plane and 4.27 along c, with a root mean square of 4.29. On their own k-mesh, these sums have 0.48 states per eV and atom at the Fermi level.", "The resistivity times λ is 15.6 × 10⁻¹⁶ Ω m² in the ab plane and 15.7 along c, with a harmonic mean of 15.6."]}, "run_times": {"this_property": ["r²SCAN single point with band energies, 2 runs (7 atoms, 392 k-points): 26 s (bands at 169 k-points) and 28 s (bands at 58 k-points) on 4 vCPUs (Intel Xeon).", "r²SCAN single point with band energies, 15 runs (7 atoms, 392 k-points): from 10 s (bands at 396 k-points) to 35 s (bands at 1,428 k-points) on 16 vCPUs, summing to 4.5 min.", "BoltzTraP2, band interpolation and Boltzmann transport, 5 runs (7 atoms): from 4 s (3 bands, 58 irreducible k-points) to 69 s (4 bands, 2,891 irreducible k-points) on 4 vCPUs (AMD EPYC), summing to 93 s.", "BoltzTraP2, band interpolation and Boltzmann transport (7 atoms, 4 bands, 8,570 irreducible k-points): 4.9 min on 32 vCPUs (AMD EPYC).", "Together these used 4.0 vCPU-hours."]}}